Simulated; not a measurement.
{"material": "amorphous SiO₂/largely crystalline HfO₂ with an oxide layer of 75% Sc and 25% Zr", "family": "dipole layers between amorphous silica and largely crystalline hafnia", "design": {"dopant": "Sc", "codopant": "Zr", "share": 25}, "added_cations_1e14_per_cm2": {"Sc": 5.44, "Zr": 1.81}, "method": "Learned potentials made this structure. NEP89 quenched the two films, and PET-MAD relaxed them, and then, with every mass set to 25 u, melted the middle of the stack at 5000 K, held it at 3200 K for 4.5 ps, cooled it to 1400 K in 9 ps and then to 100 K, and relaxed it. r²SCAN at 500 eV (PAW, Γ point, dipole correction) then relaxed it for up to 12 steps, towards 0.12 eV/Å. Atoms tagged 0 stayed where the potentials put them, and those tagged 2 moved as one body. The undoped stacks' and crystalline oxides' values were calculated beforehand in the DFT code, with the same PAW files. A threshold shift is the vacuum step of a blank, which is the same stack with a layer of HfO₂, less this stack's.", "check_against_measurements": "This method missed its check: for six elements, differences between mean shifts were 0.32 V off, where 0.25 was allowed and predicting no change gives 0.44. That supports a large change's direction, and not its size. The other quantities are unchecked. Measured with Sc alone, in other stacks: −0.05 V for a whole film of its oxide, with fixed charge taken out (Adachi et al., ECS Transactions 11(4), 157, 2007). No measured shift was compared for Zr.", "limits": "There is no silicon channel, gate metal or fixed charge, and the layer was put at the interface by hand. The potentials have no explicit long-range electrostatics. PET-MAD's energies favour large dipoles more than r²SCAN's do, so it probably exaggerates differences between layers. The slab's free faces can set its gap. The melt's height is fixed by an assumed volume for each oxide, which the added thickness mostly repeats.", "note": "This is one small glass. Its step scatters from glass to glass by 0.6 to 1.2 V, depending on the layer, so only the mean of many is a prediction. A state's shares are as the DFT code divides it among the atoms, and another division would give other shares.", "zero_of_the_shifts": "The blank only adds HfO₂ to HfO₂, which should shift nothing, yet its vacuum step lies 0.26 ± 0.05 V from that of the stack with no layer, for an unknown cause. So the zero of these shifts is unsure by about that much, and those from the blank were mostly more negative than the measured ones. This layer's mean shift is negative from the blank and positive from the stack with no layer, so the calculation doesn't show which way it moves a threshold.", "threshold_shift_of_all_cells_V": {"mean": -0.124, "standard_error": 0.065, "cells": 127, "mean_from_the_stack_with_no_layer": 0.14}, "r2SCAN": {"vacuum_step_hafnia_less_silica_eV": -1.601, "slab_gap_eV": 3.944, "highest_filled_state_shares": {"Si": 0.0, "O": 0.94, "Hf": 0.04, "Sc": 0.01, "Zr": 0.0}, "lowest_empty_state_shares": {"Si": 0.0, "O": 0.41, "Hf": 0.57, "Sc": 0.01, "Zr": 0.01}, "threshold_shift_V": 0.182, "largest_force_left_eV_per_angstrom": 0.064, "dopants": {"Sc": {"effective_coordination_number": 4.69, "oxygen_bond_angstrom": 2.088, "share_of_its_oxygens_on_Si": 0.52, "share_of_its_oxygens_on_Hf": 0.56}, "Zr": {"effective_coordination_number": 5.11, "oxygen_bond_angstrom": 2.081, "share_of_its_oxygens_on_Si": 0.4, "share_of_its_oxygens_on_Hf": 0.6}}, "Si_O_Si_bridges": 40, "oxygens_on_one_Si": 16, "O_O_bonds": 0}, "structure_from_the_learned_potentials": {"cell_angstrom": [10.5, 10.5, 29.0], "elements": "Si O O Si Si Si Si O O Si Si O Si O O O O O O Si O O Si O O O O Si O Si O Si O O O O O O Si O O O Si O Si O Si Si O Si O Si Si O O Si O O O O O O O Si O Si O O O O O O O O O Hf Hf Hf O O O Hf O Hf O Hf O Hf Hf Hf O O O Hf O O Hf Hf O O Hf Hf O O O Hf O O Hf O O Hf O O O O O Hf Hf O O Hf O O Hf O O Hf Hf O O O O O O O O O O O Hf O O O Sc O Zr Sc O O Zr Sc O O O O Sc O O O O Sc O O Sc", "tags": "000110000011010101110110011001011111011101001111100011011110010010101010121212222212222122112112112121211122111211212122112212222111211211211122111111111111111111111", "positions_angstrom": [[0.76, 0.581, 6.015], [4.452, 4.374, 8.181], [8.65, 3.185, 6.904], [2.645, 3.077, 14.424], [10.164, 5.385, 10.255], [4.683, 7.5, 6.714], [5.706, 1.906, 6.107], [0.191, 9.733, 6.722], [2.17, 0.05, 5.362], [8.631, 1.666, 6.315], [6.478, 7.808, 10.741], [4.867, 8.09, 10.46], [9.533, 9.768, 7.864], [8.982, 3.36, 13.26], [4.379, 6.017, 6.101], [1.044, 4.864, 10.872], [1.183, 1.844, 6.94], [0.072, 0.873, 12.981], [9.074, 5.359, 11.476], [7.467, 2.649, 12.934], [5.341, 3.475, 5.843], [5.791, 0.178, 9.762], [5.849, 5.301, 12.012], [3.704, 10.429, 7.617], [3.813, 7.754, 8.07], [5.322, 0.063, 12.475], [10.387, 6.912, 9.683], [9.352, 4.511, 7.508], [2.787, 3.875, 6.204], [9.39, 4.969, 13.014], [4.206, 8.718, 5.724], [6.922, 4.401, 17.157], [10.34, 9.591, 9.285], [6.085, 3.176, 17.899], [5.632, 4.918, 10.439], [7.317, 1.528, 11.696], [7.197, 1.58, 5.564], [7.182, 9.212, 11.192], [4.213, 4.737, 9.734], [6.629, 6.735, 11.957], [8.646, 0.603, 7.557], [3.431, 3.661, 10.732], [1.56, 3.396, 7.151], [2.054, 3.38, 8.697], [3.533, 7.637, 9.648], [2.432, 10.48, 15.324], [0.499, 8.37, 10.174], [2.552, 2.505, 9.934], [2.149, 8.386, 9.97], [7.62, 7.162, 7.863], [9.89, 1.242, 5.322], [4.726, 0.668, 8.647], [6.415, 0.175, 11.301], [1.383, 1.798, 10.768], [8.622, 8.436, 7.86], [1.416, 1.414, 12.346], [7.121, 7.1, 9.412], [3.635, 1.414, 9.565], [2.952, 4.636, 14.544], [9.582, 4.357, 9.104], [0.354, 4.46, 6.872], [0.252, 8.56, 11.74], [4.675, 0.869, 5.388], [4.265, 4.461, 6.556], [0.858, 9.468, 17.228], [3.661, 10.243, 5.992], [3.307, 6.059, 9.986], [8.454, 5.859, 7.279], [0.452, 5.301, 13.415], [5.608, 1.663, 7.724], [6.618, 4.019, 12.631], [6.298, 7.531, 6.976], [5.284, 4.906, 20.021], [6.495, 1.417, 23.676], [1.367, 7.885, 14.599], [5.057, 1.416, 22.15], [0.662, 3.294, 19.607], [10.313, 4.912, 22.146], [6.169, 10.165, 21.863], [8.94, 4.91, 23.614], [3.644, 6.672, 21.671], [10.307, 1.416, 22.147], [0.128, 1.386, 20.056], [5.055, 8.417, 22.156], [3.642, 10.169, 21.668], [7.642, 10.164, 23.248], [8.902, 3.156, 21.663], [5.858, 6.718, 18.974], [7.645, 6.664, 23.248], [7.646, 3.161, 23.246], [3.774, 6.262, 18.541], [2.407, 4.236, 19.482], [3.684, 8.421, 23.628], [2.585, 6.978, 19.852], [1.114, 6.465, 18.556], [8.895, 6.666, 21.664], [4.072, 10.14, 19.433], [7.799, 9.698, 19.764], [1.243, 8.416, 23.675], [7.524, 5.487, 18.25], [2.392, 6.666, 23.253], [4.388, 3.335, 19.196], [6.178, 3.164, 21.855], [9.426, 7.481, 17.056], [9.568, 1.213, 16.017], [0.757, 10.118, 19.122], [0.929, 3.164, 21.855], [6.501, 4.912, 23.676], [9.345, 9.755, 16.433], [5.866, 7.45, 17.22], [4.47, 5.601, 12.839], [2.394, 3.164, 23.249], [4.772, 1.517, 20.005], [4.829, 8.234, 20.072], [0.922, 6.666, 21.862], [7.648, 7.774, 19.486], [0.92, 10.167, 21.862], [9.442, 6.714, 18.944], [2.39, 10.167, 23.252], [8.936, 8.416, 23.619], [8.138, 3.55, 16.45], [4.113, 0.157, 14.026], [3.685, 1.416, 23.624], [3.651, 3.162, 21.667], [2.197, 5.129, 17.31], [6.17, 6.667, 21.865], [1.249, 4.913, 23.675], [10.306, 8.417, 22.148], [5.062, 4.913, 22.151], [0.372, 3.21, 17.723], [4.399, 8.792, 14.979], [8.686, 5.893, 14.155], [8.892, 10.167, 21.661], [1.586, 2.559, 15.522], [2.468, 0.874, 18.66], [6.496, 8.415, 23.678], [10.189, 8.389, 19.981], [10.092, 4.932, 19.992], [1.243, 1.419, 23.677], [6.146, 10.123, 18.811], [2.575, 8.627, 16.092], [9.151, 10.272, 18.51], [3.689, 4.915, 23.62], [8.936, 1.411, 23.621], [6.865, 1.633, 16.172], [3.773, 9.345, 17.602], [10.178, 6.8, 15.149], [4.552, 5.916, 14.986], [7.402, 10.167, 16.291], [2.514, 0.25, 12.717], [10.078, 3.085, 15.921], [0.546, 9.469, 13.402], [3.076, 6.575, 16.195], [2.291, 8.925, 19.772], [9.559, 8.851, 14.685], [3.919, 2.137, 14.454], [3.046, 1.402, 16.698], [4.99, 0.789, 16.2], [3.421, 3.407, 17.353], [5.928, 4.999, 16.008], [6.986, 1.948, 14.287], [2.234, 4.978, 12.368], [1.921, 2.914, 12.944], [0.475, 5.207, 16.173], [5.636, 9.306, 16.706]]}, "structure_after_r2SCAN": {"cell_angstrom": [10.5, 10.5, 29.0], "elements": "Si O O Si Si Si Si O O Si Si O Si O O O O O O Si O O Si O O O O Si O Si O Si O O O O O O Si O O O Si O Si O Si Si O Si O Si Si O O Si O O O O O O O Si O Si O O O O O O O O O Hf Hf Hf O O O Hf O Hf O Hf O Hf Hf Hf O O O Hf O O Hf Hf O O Hf Hf O O O Hf O O Hf O O Hf O O O O O Hf Hf O O Hf O O Hf O O Hf Hf O O O O O O O O O O O Hf O O O Sc O Zr Sc O O Zr Sc O O O O Sc O O O O Sc O O Sc", "tags": "000110000011010101110110011001011111011101001111100011011110010010101010121212222212222122112112112121211122111211212122112212222111211211211122111111111111111111111", "positions_angstrom": [[0.76, 0.581, 6.015], [4.452, 4.374, 8.181], [8.65, 3.185, 6.904], [2.592, 2.659, 14.349], [10.113, 5.377, 10.254], [4.683, 7.5, 6.714], [5.706, 1.906, 6.107], [0.191, 9.733, 6.722], [2.17, 0.05, 5.362], [8.631, 1.666, 6.315], [6.42, 7.619, 10.745], [4.817, 7.941, 10.482], [9.533, 9.768, 7.864], [8.845, 3.069, 13.158], [4.379, 6.017, 6.101], [1.003, 4.88, 10.87], [1.183, 1.844, 6.94], [-0.027, 0.744, 12.945], [8.962, 5.202, 11.405], [7.307, 2.404, 12.852], [5.341, 3.475, 5.843], [5.74, 0.011, 9.704], [5.72, 5.132, 12.078], [3.704, 10.429, 7.617], [3.813, 7.754, 8.07], [5.235, -0.248, 12.398], [10.31, 6.904, 9.7], [9.352, 4.511, 7.508], [2.787, 3.875, 6.204], [9.204, 4.68, 12.906], [4.206, 8.718, 5.724], [6.737, 3.75, 17.044], [10.33, 9.587, 9.286], [5.882, 2.502, 17.731], [5.501, 4.829, 10.491], [7.186, 1.328, 11.601], [7.197, 1.58, 5.564], [7.147, 9.023, 11.158], [4.11, 4.68, 9.73], [6.512, 6.565, 11.991], [8.646, 0.603, 7.557], [3.317, 3.618, 10.76], [1.56, 3.396, 7.151], [2.054, 3.38, 8.697], [3.482, 7.574, 9.628], [2.103, 9.954, 15.0], [0.469, 8.35, 10.167], [2.497, 2.452, 9.922], [2.11, 8.346, 9.945], [7.62, 7.162, 7.863], [9.89, 1.242, 5.322], [4.726, 0.668, 8.647], [6.336, -0.05, 11.242], [1.279, 1.715, 10.662], [8.622, 8.436, 7.86], [1.294, 1.234, 12.218], [7.101, 6.983, 9.4], [3.658, 1.424, 9.587], [2.849, 4.177, 14.79], [9.582, 4.357, 9.104], [0.354, 4.46, 6.872], [0.215, 8.526, 11.727], [4.675, 0.869, 5.388], [4.265, 4.461, 6.556], [0.622, 8.909, 17.055], [3.661, 10.243, 5.992], [3.207, 6.001, 9.911], [8.454, 5.859, 7.279], [0.252, 5.0, 13.343], [5.608, 1.663, 7.724], [6.498, 3.804, 12.602], [6.298, 7.531, 6.976], [5.038, 4.245, 19.788], [6.211, 0.711, 23.438], [1.135, 7.434, 14.374], [4.773, 0.71, 21.912], [0.429, 2.596, 19.354], [10.028, 4.205, 21.908], [5.885, 9.459, 21.625], [8.656, 4.204, 23.376], [3.359, 5.965, 21.433], [10.023, 0.709, 21.909], [-0.194, 0.709, 19.831], [4.77, 7.711, 21.918], [3.357, 9.463, 21.43], [7.358, 9.458, 23.01], [8.617, 2.45, 21.425], [5.532, 6.073, 18.721], [7.361, 5.958, 23.01], [7.362, 2.455, 23.008], [3.495, 5.617, 18.39], [2.146, 3.621, 19.337], [3.4, 7.715, 23.39], [2.14, 6.144, 19.61], [0.779, 5.717, 18.222], [8.611, 5.96, 21.426], [3.786, 9.456, 19.238], [7.393, 9.05, 19.568], [0.959, 7.71, 23.437], [7.28, 4.873, 18.118], [2.108, 5.96, 23.015], [4.106, 2.662, 19.038], [5.894, 2.458, 21.617], [9.152, 6.919, 16.893], [9.564, 0.592, 15.856], [0.479, 9.406, 18.988], [0.645, 2.457, 21.617], [6.217, 4.206, 23.438], [9.044, 9.242, 16.325], [5.443, 6.833, 16.9], [4.369, 5.367, 12.978], [2.11, 2.457, 23.011], [4.512, 0.817, 19.793], [4.708, 7.629, 19.842], [0.637, 5.959, 21.624], [7.358, 7.153, 19.228], [0.635, 9.461, 21.624], [9.155, 6.028, 18.723], [2.106, 9.461, 23.014], [8.652, 7.71, 23.38], [7.973, 2.939, 16.338], [3.897, -0.256, 13.826], [3.401, 0.71, 23.386], [3.366, 2.456, 21.429], [1.9, 4.413, 16.922], [5.886, 5.96, 21.627], [0.964, 4.207, 23.437], [10.022, 7.71, 21.91], [4.777, 4.207, 21.913], [0.226, 2.637, 17.458], [4.136, 8.232, 14.795], [8.432, 5.556, 14.033], [8.608, 9.46, 21.423], [1.473, 2.046, 15.348], [2.121, 0.249, 18.612], [6.212, 7.709, 23.44], [9.994, 7.622, 19.772], [9.842, 4.224, 19.768], [0.959, 0.713, 23.439], [5.828, 9.504, 18.499], [2.304, 8.094, 15.864], [8.849, 9.561, 18.404], [3.405, 4.208, 23.382], [8.651, 0.704, 23.383], [6.448, 1.166, 15.981], [3.466, 9.008, 17.319], [9.956, 6.378, 15.004], [4.48, 5.694, 15.151], [7.121, 9.742, 16.109], [2.388, 0.058, 12.48], [9.867, 2.496, 15.628], [0.384, 9.302, 13.469], [2.736, 6.139, 16.14], [2.068, 8.142, 19.499], [9.353, 8.414, 14.571], [3.852, 1.739, 14.149], [2.653, 0.699, 16.616], [4.66, 0.22, 15.866], [3.173, 2.647, 17.24], [5.722, 4.393, 15.961], [6.88, 1.625, 14.172], [2.088, 4.789, 12.415], [1.828, 2.718, 12.877], [0.166, 4.581, 15.885], [5.367, 8.796, 16.471]]}, "run_times": ["melt and quench of 2 cells with the learned potential PET-MAD, 64 runs (165 atoms): 1,986 to 4,777 s each on 4 vCPUs (AMD EPYC, Intel Xeon).", "r²SCAN relaxation, 128 runs (165 atoms): 116 to 967 s each on 16 vCPUs (AMD EPYC, Intel Xeon).", "HSE06 single point, 4 runs (165 atoms): 430 to 681 s each on 16 vCPUs (AMD EPYC)."]}